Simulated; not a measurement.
{"formula": "BaSn5", "space_group": "P6/mmm", "property": "the elastic constants, and the bulk, shear and Young's moduli, in a hybrid", "method": {"name": "small strains in a hybrid, starting from the crystal as relaxed in r²SCANh", "program": "dft", "run_in": "r²SCANh", "as_run": ["The DFT code strained the relaxed crystal in r²SCANh. Its stresses are corrected for a coarse k-mesh by runs of r²SCAN. r²SCAN has next to no gap there, so a second coarse mesh checks that correction. With unscreened exchange a metal's shear constants may be further off."], "by_quantity": ["bulk modulus: r²SCANh, Hill's mean"], "in_general": "The crystal is strained slightly along each independent direction, in the hybrid that relaxed it and its own magnetic order. Each cell's atoms are relaxed on a coarse k-mesh, and r²SCAN's change of stress on a fine one corrects for that, except in a magnetic or correlated insulator, or where a strain nearly closes r²SCAN's gap. The moduli are Hill's means at 0 K. The DFT code relaxes the crystal and each strained cell's atoms, and gives the stresses. Our own scripts combine them and fit the constants.", "caveats": ["Those differ slightly, which adds to the error of any difference between the runs, and can by itself fail a check."]}, "caution": "Some of these results are doubtful; see the notes after them.", "structure": {"cell": {"a": 5.342, "c": 7.268}, "sites": [["Ba", "1a", 0, 0, 0], ["Sn", "1b", 0, 0, 0.5], ["Sn", "4h", "1/3", "2/3", 0.2943]], "relaxed_in": "r²SCANh", "starting_structure": "a calculated one from the Materials Project"}, "values": {"bulk_modulus_in_GPa": 42, "shear_modulus_in_GPa": 16, "Young's_modulus_in_GPa": 44}, "notes_on_the_results": {"notes": ["The DFT code strained the relaxed crystal in r²SCANh. Its stresses are corrected for a coarse k-mesh by runs of r²SCAN. r²SCAN has next to no gap there, so a second coarse mesh checks that correction. With unscreened exchange a metal's shear constants may be further off.", "Elastic constants in GPa (atoms relaxed under strains of about 2%, x along a and y in the plane of a and b): C₁₁ = 73.9, C₁₂ = 57.2, C₁₃ = 14.6, C₃₃ = 66.2, C₄₄ = 22.4.", "A polycrystal, by Hill's mean: bulk modulus 41.6 GPa, shear modulus 16.5 GPa, Young's modulus 43.7 GPa, Poisson's ratio 0.33. The crystal is so anisotropic that the mean is only a rough guide, since Reuss's and Voigt's bounds put the shear modulus between 13.8 and 19.1 GPa.", "With 180 k-points on the coarse mesh in place of 100, the bulk and shear moduli are 41.6 and 14.4 GPa, and single strains' stiffnesses move by up to 29%.", "Held at r²SCANh's lattice and not its own, and with its atoms relaxed, r²SCAN gives a bulk modulus of 42.3 GPa and a shear modulus of 14.7 GPa."], "on_the_method": {"caveats": ["With 180 k-points on the coarse mesh in place of 100, the bulk and shear moduli are 41.6 and 14.4 GPa, and single strains' stiffnesses move by up to 29%."]}}, "run_times": {"this_calculation": ["r²SCAN relaxation in a fixed cell for the elastic constants, 5 runs (6 atoms, 1,690 k-points): from 14 s (3 steps) to 1.8 min (7 steps) on 16 vCPUs, summing to 4.3 min.", "r²SCANh relaxation in a fixed cell for the elastic constants, 4 runs (6 atoms, 100 k-points): from 70 s (4 steps) to 4.5 min (6 steps) on 16 vCPUs (AMD EPYC), summing to 11 min.", "r²SCAN single point for the elastic constants, 8 runs (6 atoms): from 6 s (100 k-points) to 11 s (180 k-points) on 4 vCPUs (Intel Xeon), summing to 63 s.", "r²SCAN single point for the elastic constants, 2 runs (6 atoms, 1,690 k-points): 22 to 25 s each on 4 vCPUs (Intel Xeon).", "r²SCAN single point for the elastic constants, 2 runs (6 atoms, 1,690 k-points): 16 to 19 s each on 16 vCPUs (AMD EPYC).", "r²SCANh single point for the elastic constants, 4 runs (6 atoms, 180 k-points): 33 s to 2.8 min each on 16 vCPUs, summing to 6.4 min.", "Together these used 6.1 vCPU-hours."]}}